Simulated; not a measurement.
{"formula": "CsLi2Br2Cl", "space_group": "Cmcm", "property": "refractive index and optical absorption", "method": {"name": "r²SCAN+rVV10 by independent particles, moved to HSE06's gap, without excitons, local fields, phonons or spin–orbit coupling", "program": "dft", "known_error": "In our tests on 54 crystals with direct gaps over 1.2 eV, it missed the refractive index measured below the gap by 3% on average, while Abbe numbers were about a quarter too high, and absorption near the edge was often only half the measured."}, "notes": ["The onsets rest on HSE06's gap, which is too narrow in such halides, and leave out excitons, which lower a real edge and so take back part of that error. In our tests on five, that gap lay from 1.5 eV under the measured edge of absorption to 0.3 above it.", "The remaining notes are on the crystal's structure and ground state.", "The gap of a halide in r²SCAN+rVV10 is typically 25 to 35% too narrow, by our tests."], "caution": "Some of these results are doubtful; see the notes after them.", "structure": {"cell": {"a": 9.946, "b": 11.532, "c": 5.955}, "sites": [["Cs", "4c", 0, 0.1721, 0.25], ["Li", "8e", 0.3482, 0, 0], ["Br", "8g", 0.2118, 0.8797, 0.25], ["Cl", "4c", 0, 0.5944, 0.25]], "relaxed_in": "r²SCAN+rVV10", "starting_structure": "a calculated one from the Alexandria database"}, "values": {"refractive_index_at_long_wavelengths": 1.67, "electronic_permittivity": 2.77, "refractive_index_at_589_nm": 1.69, "refractive_index_at_589_nm_by_polarisation": {"along a": 1.69, "along b": 1.68, "along c": 1.69}, "birefringence_at_long_wavelengths": 0.014, "birefringence_at_589_nm": 0.015, "abbe_number": 42, "onset_of_direct_absorption_at_1_per_μm_eV": 6.17, "onset_above_band_gap_eV": 0.12, "onset_of_direct_absorption_at_10_per_μm_eV": 6.87, "direct_absorption_at_589_nm_per_μm": 0, "efficiency_of_an_ideal_solar_cell_0.5_μm_thick_by_direct_absorption_percent": 0.0}, "ground_state": {"method": "r²SCAN+rVV10", "program": "dft", "energy_above_hull_meV_per_atom": 21, "magnetic_order": "none"}, "notes_on_the_results": {"notes": ["Every transition is moved up by 0.60 eV, which makes the least direct gap 6.09 eV, as in HSE06. The band gap in HSE06 is 6.05 eV, and without phonons nothing is absorbed between the two.", "The transition across r²SCAN+rVV10's least direct gap, at Γ, is allowed: its Kane energy 2|p|²/m is 2.62 eV, as a mean over polarisations (0.00 along a, 7.8 along b and 0.00 along c). Another strong transition lies only 0.13 eV higher, and isn't counted.", "Some polarisation reaches 1 per μm at 6.10 eV, and at 6.25 eV all of them do, a spread of 0.15 eV. By axis, it is first reached at 6.22 eV along a, 6.10 eV along b and 6.25 eV along c.", "Up to 13 eV, the mean ε₂, smoothed by 0.1 eV, has peaks of 4.2 at 8.0 eV and 3.8 at 11.0 eV.", "Spin–orbit coupling, which is left out, narrows the band gap by 0.08 eV, and may move the onsets by as much."]}, "run_times": {"this_property": ["HSE06 single point (12 atoms, 16 k-points): 8 s on 16 vCPUs (Intel Xeon).", "r²SCAN+rVV10 single point with independent-particle optics (12 atoms, 54 k-points, 97 bands, k·p interpolation between the k-points): 35 s on 4 vCPUs (Intel Xeon).", "r²SCAN+rVV10 single point with independent-particle optics (12 atoms, 54 k-points, 1 k-point for the optics, 34 empty bands): 22 s on 4 vCPUs (Intel Xeon).", "Together these used 5.9 vCPU-minutes."]}}